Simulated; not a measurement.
{"formula": "HgBeS2", "space_group": "I-42d", "property": "point defect", "of": {"defect": "interstitial S"}, "method": {"name": "r²SCAN supercell at one k-point, searched from several starting structures in PBEsol, corrected for its size, and set against HSE06's band edges", "program": "VASP 6.6.1, with our DFT code for the band edges and the permittivity, and pydefect 0.10.1 for the correction"}, "notes": ["Charges from +4 to −2 were calculated, in a supercell of 48 atoms whose images lie 10.1 Å apart. There, at one mean-value k-point, away from Γ, VASP relaxed 23 defect structures with PBEsol, and then, with r²SCAN, the best at each charge that the defect held. A relaxation stops, often at its first step in the second functional, once it is predicted to gain under 4 meV more in the first or 8 meV in the second, and that gain is counted. One that runs out of steps may have up to 50 meV left. The size correction (after Kumagai and Oba) uses a static permittivity of 12.8 to 19.1 by axis.", "The remaining notes are on the crystal's structure and ground state.", "The gap in r²SCAN is typically 20 to 30% too narrow, by our tests."], "caution": "Some of these results are doubtful; see the notes after them.", "values": {"host_band_gap_eV": 2.5, "stable_charges": [2, 1, 0], "transition_levels": [{"charges": "+2/+1", "above_valence_band_eV": 0.49, "below_conduction_band_eV": 2.01}, {"charges": "+1/0", "above_valence_band_eV": 0.94, "below_conduction_band_eV": 1.55}], "formation_energy_with_fermi_level_at_valence_band_top_eV": {"+4": 1.21, "+3": 1.01, "+2": 0.82, "+1": 1.31, "0": 2.25, "-1": 5.35, "-2": 7.29}, "formation_energy_with_fermi_level_in_mid_gap_eV": 2.25, "growth_for_these_energies": {"favours_the_defect": "most", "chemical_potentials_from_elements_at_0_K_eV": {"S": 0.0}, "in_equilibrium_with": ["the phases into which the crystal would decompose, in its place", "elemental S"]}, "opposite_growth": {"chemical_potentials_from_elements_at_0_K_eV": {"S": -0.48}, "in_equilibrium_with": ["the phases into which the crystal would decompose, in its place", "elemental Hg", "solid HgS from the Materials Project"], "adds_to_formation_energy_eV": 0.48}, "unpaired_electrons": {"+2": 0, "+1": 1, "0": 0}, "capture_of_a_carrier": {"charge_before": 1, "captures": "electron", "zero_phonon_line_eV": 1.55, "relaxation_energy_eV": 0.4, "mean_phonon_energy_meV": 48, "huang_rhys_factor": 8.3, "classical_barrier_to_nonradiative_capture_eV": 0.82, "emission_peak_if_radiative_eV": 1.15, "emission_width_at_300_K_eV": 0.38}}, "structure": {"cell": {"a": 5.481, "c": 10.228}, "sites": [["Hg", "4a", 0, 0, 0], ["Be", "4b", 0, 0, 0.5], ["S", "8d", 0.3182, 0.25, 0.125]], "relaxed_in": "r²SCAN", "starting_structure": "a calculated one from the Alexandria database"}, "ground_state": {"method": "r²SCAN", "program": "our DFT code", "energy_above_hull_meV_per_atom": 45, "magnetic_order": "none"}, "notes_on_the_results": {"notes": ["Aligned by the mean electrostatic potential, HSE06's valence-band top lies 0.40 eV below r²SCAN's, and its conduction-band bottom 0.18 eV above r²SCAN's, whose gap is 1.91 eV with the supercell's settings. These values leave out spin–orbit coupling, which hardly changes the ground state's gap. Unless it is said below, a deep level stays put while those edges move, so its depth changes by that edge's shift.", "No negative state was found to be stable in the gap (though the crossing (0/−2) lies only 0.02 eV inside the conduction band).", "At a charge of 0, it has 1 S at 2.01 Å and 1 Be at 2.05 Å, and one S atom has moved 1.0 Å away from it. At a charge of +1, with one unpaired electron and 62% of the atoms' spin on two S, it has 1 S at 1.95 Å and 1 Be at 2.08 Å, and one S atom has moved 0.9 Å away from it. At a charge of +2, it has 2 S at 2.05 to 2.15 Å, and one Hg atom has moved 1.2 Å away from it.", "At a charge of −2 it or the atoms near it can rearrange, but the best such structure that was found misses being stable by 0.05 eV where it comes nearest: it has 2 Be at 2.10 to 2.25 Å and 2 Hg at 2.35 to 2.55 Å, and one S atom has moved 1.0 Å away from it.", "These energies put the crystal 45 meV per atom above its competing phases of other formulas, so it is taken as level with them, which narrows the chemical potentials' range or fixes them.", "At a charge of +1 the defect can capture an electron from the conduction-band bottom, which frees 1.55 eV. The atoms then move, by 3.5 amu^½ Å in mass-weighted distance, and give 0.40 eV to phonons, so the emission peaks at 1.15 eV. Of that relaxation, 0.17 eV is the correction for the cell's size, mostly for the ions' polarisation beyond it. The motion and its forces are only those within the cell. By the forces that set off that motion, the phonons' mean energy is 48 meV, and so the Huang–Rhys factor is 8.3. That makes the band 0.33 eV wide at half its height in the cold, and 0.38 eV at 300 K. The two states' parabolas cross 0.82 eV up, which is the classical barrier to capture without light. Any error in HSE06's gap passes into these energies. Stiff modes rule the phonons' mean energy, so the Huang–Rhys factor is a lower bound. In our tests in GaN, this method's emission peaks were 0.15 to 0.9 eV too low.", "The size correction reaches 2.7 eV, so the energy at a charge of +4 and +3 is less sure. Each charge's spin was chosen at a k-point that splits degenerate levels, and in PBEsol unless another came close there, so a higher one may be the true one. Only its likeliest places were calculated, so a lower one may have been missed. Only the nearest neighbours are listed, so longer bonds may be left out. HSE06 often makes so wide a gap too narrow, by a few tenths of an eV or, in the widest, by over 2 eV, so levels may lie further from one edge or both than is given, and one just inside the true gap may be missed. The edges' error also passes into the formation energies of charged states, and of those with a shallow or localised carrier."], "on_the_method": {"known_error": "This sort of defect wasn't checked systematically, but donors' levels deeper than 0.1 eV were 0.4 eV from measured ones on average, and anion vacancies' 0.6 eV; formation energies were 0.5 eV off for Schottky and Frenkel pairs, nearly all in halides, and a like calculation of neutral oxygen vacancies was 0.8 eV off."}}, "run_times": {"this_property": ["Our DFT code, r²SCAN single point (8 atoms, 75 k-points): 5 s on 4 vCPUs (Intel Xeon).", "Our DFT code, HSE06 single point with band energies (8 atoms, 75 k-points, bands at 1 k-point): 31 s on 16 vCPUs (Intel Xeon).", "Our DFT code, r²SCAN single point with band energies (8 atoms, 147 k-points, bands at 4 k-points): 4 s on 4 vCPUs (AMD EPYC 9R45).", "Our DFT code, r²SCAN DFPT Γ-point phonons, permittivity and Born charges with their ground state (8 atoms, 5×5×5 k-mesh, further k-points of its own for the field's response): 23 s on 16 vCPUs (AMD EPYC).", "Our DFT code, r²SCAN DFPT Γ-point phonons with their ground state (8 atoms, 432 k-points): 28 s on 16 vCPUs (AMD EPYC).", "pydefect, finite-size charge corrections, 32 runs: 1 to 4 s each on 4 vCPUs, summing to 71 s.", "Its runs, timed or not, include those on the perfect crystal, and any on an element, but not those behind its hull of competing phases."]}}